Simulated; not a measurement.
{"formula": "K2CdNp3O12", "space_group": "P-1", "property": "relaxed structure and formation energy", "method": {"name": "r²SCAN+U (U = 1 eV on Np)", "program": "dft", "known_error": "On 18 oxides and halides of Np and Pu in our tests, each left out of the fit of its elements' energies, it missed measured formation enthalpies by 0.04 eV per atom on average, but, partly against estimated enthalpies, it put some halides 0.05 to 0.27 too low."}, "notes": ["A learned potential took the relaxation's first steps, and DFT finished it. No distortion of lower symmetry was looked for, except any that an order of spins or orbitals brings, so the crystal may be unstable against one.", "The values with spin–orbit coupling rest on a further run, with no atom moved and the spins started along c. All the others leave it out.", "The hull is built from a list of measured and predicted phases of these elements, in the same method. Most of those were relaxed by a learned potential and then loosely by DFT, which in a few left the potential's cell as it was.", "The energies of the metals with a U, and of O₂, F₂ and Cl₂, each have a shift that is fitted to measured formation enthalpies.", "A label such as Np1 counts that element's sites, in the structure's order.", "The formation energy is relative to bcc K, hcp Cd, Np's fitted energy and O₂'s fitted energy.", "Our list of phases has no other structure of this formula, so none was compared.", "The moments on neptunium are the spins alone, without the orbital moment, which opposes the spin and is usually as large or larger. The real moments on neptunium, and their order, may be quite different, or they may vanish.", "Neptunium has no stable isotope, so this crystal is radioactive.", "The formation energy isn't corrected for spin–orbit coupling.", "In our tests on NpO₂ and PuO₂, the gap in r²SCAN+U was 0.9 to 1.4 eV too narrow (against the measured gaps in McCleskey et al., J. Appl. Phys. 113, 013515, 2013).", "With spin–orbit coupling a gap in r²SCAN+U is usually too narrow, so it needn't be nearer the real one than the gap without.", "r²SCAN+U can choose the wrong magnetic order, or give one to a crystal that really has none.", "With a U, an order of the f orbitals can distort a crystal far more than it really does."], "caution": "Some of these results are doubtful; see the notes after them.", "structure": {"cell": {"a": 7.569, "b": 7.675, "c": 7.732, "alpha": 62.69, "beta": 63.36, "gamma": 63.35}, "sites": [["K", "2i", 0.4664, 0.6744, 0.695], ["Cd", "1a", 0, 0, 0], ["Np", "1b", 0, 0, 0.5], ["Np", "1c", 0, 0.5, 0], ["Np", "1d", 0.5, 0, 0], ["O", "2i", 0.0687, 0.6718, 0.7082], ["O", "2i", 0.082, 0.0556, 0.6583], ["O", "2i", 0.089, 0.6581, 0.0515], ["O", "2i", 0.2899, 0.9238, 0.3346], ["O", "2i", 0.3221, 0.3023, 0.9302], ["O", "2i", 0.341, 0.9318, 0.9229]], "relaxed_in": "r²SCAN+U (U = 1 eV on Np)", "before_relaxation": {"source": "a calculated one from the Alexandria database", "space_group": "R-3m", "cell": {"a": 8.015, "c": 18.17}, "sites": [["K", "6c", 0, 0, 0.3575], ["Cd", "3a", 0, 0, 0], ["Np", "9d", 0.5, 0, 0.5], ["O", "18h", 0.1263, 0.8737, 0.1811], ["O", "18h", 0.1448, 0.8552, 0.9367]]}}, "values": {"formation_energy_eV_per_atom": -2.427, "energy_above_hull_meV_per_atom": 100, "band_gap_eV": 1.51, "gap_is_direct": true, "least_direct_gap_eV": 1.51, "density_g_per_cm3": 5.35, "volume_Å3_per_atom": 18.87, "magnetic_order": "ferromagnetic", "kind_of_order_is_decided_in_this_method": false, "net_moment_μB_per_formula_unit": 1.0, "band_gap_with_spin_orbit_eV": 1.07, "dimensions_of_bonding": 3, "is_polar": false, "nearest_neighbours_Å": {"Np–O": 1.86, "Cd–O": 2.23, "K–O": 2.81}, "neighbours": {"K": "6 O at 2.81 to 3.07 Å", "Cd": "6 O (2 at 2.23, 2 at 2.28 and 2 at 2.30 Å) [CdO₆ octahedron, angles 83 to 97°]", "Np1": "6 O (2 at 1.86, 2 at 1.95 and 2 at 2.25 Å) [NpO₆ octahedron, uneven bonds, angles 86 to 94°]", "Np2": "6 O (2 at 1.87, 2 at 1.98 and 2 at 2.19 Å) [NpO₆ octahedron, uneven bonds]", "Np3": "6 O (2 at 1.89, 2 at 2.05 and 2 at 2.31 Å) [NpO₆ octahedron, uneven bonds]", "O1 and O4": "2 Np (1 at 1.95 to 1.98 and 1 at 2.25 to 2.31 Å) (141 to 142° apart) and 1 K at 2.97 to 3.06 Å", "O2, O3 and O6": "1 Np at 1.86 to 1.89 Å, 1 Cd at 2.23 to 2.30 Å and 1 K at 2.81 to 3.07 Å", "O5": "2 Np at 2.05 and 2.19 Å (142° apart) and 1 K at 2.98 Å"}, "shortest_distances_of_other_pairs_Å": {"K–Np": 3.7, "K–Cd": 3.78, "Cd–Np": 3.78}, "lowest_mixture_of_other_formulas": [{"formula": "K2Np2O7", "space_group": "Imma", "share_of_atoms": 0.611, "formation_energy_eV_per_atom": -2.816, "structure_is_from": "Alexandria"}, {"formula": "CdNpO4", "space_group": "Cmmm", "share_of_atoms": 0.333, "formation_energy_eV_per_atom": -2.417, "structure_is_by_analogy": true}, {"formula": "O2", "share_of_atoms": 0.056}], "energy_above_that_mixture_meV_per_atom": 100}, "notes_on_the_results": {"notes": ["The crystal's relaxation moved far from the starting structure.", "The crystal's relaxation began in space group R-3m with 18 atoms in the primitive cell, and didn't keep that symmetry.", "Through its 6 O, Cd shares corners with 6 Np. Through its 6 O, each Np shares corners with 2 Cd and 4 Np (Np–O–Np 141 to 142°). That count leaves out K.", "The magnetic order is undecided, since the lowest states are too close to rank with confidence. The spins lie 7.6 Å or more apart and hardly couple, so they would be paramagnetic at all but the lowest temperatures.", "Occupations of the f shells' natural orbitals, out of 1 for each spin, with U = 1 eV on Np: Np3, majority 1.00, 0.51, 0.36, 0.21, 0.16, 0.15, 0.10 and minority 0.43, 0.26, 0.18, 0.13 × 2, 0.10, 0.00; Np1, 0.53, 0.43, 0.25, 0.22, 0.21, 0.19, 0.00 in both spins; Np2, 0.52, 0.40, 0.26, 0.23, 0.22, 0.19, 0.00 in both spins. These 5f orbitals are found without spin–orbit coupling, which would mix them, so the real states are combinations of them.", "The electrons with a U may settle in several states, and this is the lowest that a search found in this cell. The orbitals with a U have less symmetry than the starting structure, and the atoms were free to follow.", "The band gap is direct, at Γ. Both edges of the gap belong to the minority spin."]}, "run_times": {"relaxation_and_ground_state": ["The learned potential PET-OMat, first guess at the structure, which DFT may not use (18 atoms): 13 s on 4 vCPUs (AMD EPYC).", "r²SCAN+U single point, 8 runs (18 atoms, 3×3×3 k-mesh): from 48 s to 3.0 min (both of those: spin-polarised) on 4 vCPUs (Intel Xeon), summing to 14 min.", "r²SCAN+U single point, 19 runs (spin-polarised): from 14 s (18 atoms, 3×3×3 k-mesh, light settings) to 85 s (36 atoms, 18 k-points, light settings) on 16 vCPUs (Intel Xeon), summing to 11 min.", "r²SCAN+U search for the lowest filling of the orbitals, 3 runs (18 atoms, spin-polarised, light settings): from 39 s (12 k-points) to 11 min (2×2×2 k-mesh) on 4 vCPUs (Intel Xeon), summing to 20 min.", "r²SCAN+U relaxation, 6 runs (spin-polarised): from 2.2 min (18 atoms, 5×5×5 k-mesh, 2 steps) to 6.3 min (18 atoms, 3×3×3 k-mesh, 21 steps) on 16 vCPUs (Intel Xeon), summing to 25 min.", "r²SCAN+U single point with band energies, 3 runs (18 atoms, spin-polarised): from 38 s (3×3×3 k-mesh, bands at 17 k-points) to 1.8 min (144 k-points, bands at 7 k-points) on 16 vCPUs (Intel Xeon), summing to 4.3 min.", "r²SCAN+U+SOC single point with band energies, 2 runs (18 atoms, 3×3×3 k-mesh): 2.6 min (bands at 17 k-points) and 17 min (with a search for the band edges over many further k-points) on 16 vCPUs (Intel Xeon).", "Together these used 18 vCPU-hours."]}}